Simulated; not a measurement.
{"formula": "MnV2O4", "space_group": "Fd-3m", "property": "relaxed structure and ground state", "method": {"name": "vdW-DF-cx", "program": "VASP 6.6.1", "in_general": "The crystal is relaxed with density functional theory in VASP, a plane-wave PAW code, using vdW-DF-cx, a nonlocal van der Waals functional, with spin. DFT starts from a learned potential's guess (PET-MAD or PET-OMat) where that lies near the starting structure, and from the starting structure too where the guess goes far. A few collinear magnetic orders are tried wherever a moment survives, and the relaxation keeps the starting symmetry unless such an order lowers it. All this is at 0 K, for perfectly ordered crystals, without zero-point energy, spin–orbit coupling or a Hubbard U. VASP gives the energies, forces and stresses, and our own optimiser moves the atoms and the cell, with the stress corrected for the finite cutoff.", "caveats": ["This functional's exchange is a GGA's, which makes a magnetic insulator's gap far too narrow, or closes it. In our test rev-vdW-DF2 gave NiCl₂ 1.0 eV, where HSE06 gave 4.2.", "The ground state's runs didn't search the filling of the open d or f shell, so a state of lower energy, perhaps with a gap, may have been missed."]}, "notes": ["This functional's exchange is a GGA's, which makes a magnetic insulator's gap far too narrow, or closes it. In our test rev-vdW-DF2 gave NiCl₂ 1.0 eV, where HSE06 gave 4.2."], "structure": {"origin_choice": 2, "cell": {"a": 8.376}, "sites": [["Mn", "8a", 0.125, 0.125, 0.125], ["V", "16d", 0.5, 0.5, 0.5], ["O", "32e", 0.2605, 0.2605, 0.2605]], "relaxed_in": "vdW-DF-cx", "starting_structure": "a measured one from the Crystallography Open Database", "before_relaxation": {"space_group": "Fd-3m", "origin_choice": 2, "cell": {"a": 8.52}, "sites": [["Mn", "8a", 0.125, 0.125, 0.125], ["V", "16d", 0.5, 0.5, 0.5], ["O", "32e", 0.2633, 0.2633, 0.2633]]}}, "values": {"volume_Å3_per_atom": 10.49, "density_g_per_cm3": 4.99, "formation_energy_eV_per_atom": -2.132, "band_gap_eV": 0.0, "magnetic_order": "antiferromagnetic", "net_spin_moment_μB_per_formula_unit": 0.0, "largest_atomic_spin_moment_μB": 3.62}, "measured": ["Measured at an unlisted temperature: a = 8.520 Å (Comptes Rendus Hebdomadaires des Seances de l'Academie des Sciences 255, 2244, 1962; COD 9014940). The relaxed volume is 5.0% smaller. In the measured cell, the relaxed fractional coordinates put every atom within 0.05 Å of its measured place."], "notes_on_the_results": {"notes": ["Relaxed MnV₂O₄: space group Fd-3m, 14 atoms in the primitive cell, 10.49 Å³ per atom, 4.99 g/cm³", "Neighbours: Mn has 4 O at 1.97 Å [MnO₄ tetrahedron]. V has 6 O at 2.01 Å [VO₆ octahedron, angles 85 to 95°]. O has 1 Mn at 1.97 Å and 3 V at 2.01 Å. The shortest V–V distance is 2.96 Å, Mn–V 3.47 Å and Mn–Mn 3.63 Å.", "Formation energy: −2.132 eV per atom, from antiferromagnetic fcc Mn (space group Fm-3m, not its usual form), bcc V (space group Im-3m) and O₂ molecules.", "Magnetism: undecided, since the lowest states are too close to rank with confidence. One has a net moment of 4.7 μB per formula unit, and the results here are for another, which is antiferromagnetic, with no net moment. Spins are opposed in 2/3 of the V–V pairs at 2.96 Å and in half of the Mn–V pairs at 3.47 Å. The spins form (100) layers 1.0 Å apart, two up and two down. The moments within atomic spheres, whose radii are about 0.4 of each atom's shortest bond and so grow with it, are Mn ±3.62, V ±1.29, O ±0.03 μB.", "This is the lowest state found from 12 collinear starts. On the structure relaxed from parallel spins, rougher runs with fewer k-points give the states these energies in meV per Mn or V atom, by the share of pairs that are opposed: Mn opposed to V (none of V–V at 2.99 Å, all of Mn–V at 3.50 Å and none of Mn–Mn at 3.66 Å), −109; half of V–V at 2.99 Å, 3/4 of Mn–V at 3.50 Å and none of Mn–Mn at 3.66 Å, −98; 2/3 of V–V at 2.99 Å, half of Mn–V at 3.50 Å and none of Mn–Mn at 3.66 Å, −88; this order (2/3 of V–V at 2.99 Å, half of Mn–V at 3.50 Å and all of Mn–Mn at 3.66 Å), −83; parallel, 0. With each relaxed and with the full k-points, this state lies 117 meV per Mn or V atom below parallel spins. The order that is lowest in the list ends 2.7 meV per Mn or V atom above this one. Some spins of a parallel start on this state's own structure turned over or shrank. The list leaves out further states, from −74 up.", "This order strains the crystal by up to 0.9% and shifts atoms by up to 0.09 Å, which is averaged out in the structure above. Before that averaging, V has 6 O (2 at 1.98, 3 at 2.02 and 1 at 2.04 Å).", "Band gap (vdW-DF-cx): none, so it is a metal. The density of states at the Fermi level, averaged over about 0.1 eV, is 0.70 per eV per atom."]}, "run_times": {"this_calculation": ["VASP, vdW-DF-cx single point, 19 runs (14 atoms, spin-polarised): from 33 s (3×3×3 k-mesh, light settings) to 7.1 min (7×7×7 k-mesh) on 16 vCPUs, summing to 49 min.", "VASP, vdW-DF-cx single point, 3 runs (28 atoms, spin-polarised, light settings): from 3.0 min to 5.8 min (both of those: 64 k-points) on 32 vCPUs, summing to 13 min.", "The learned potential PET-OMat, finite-difference Hessian to precondition DFT's relaxation, 4 runs (14 atoms): 9 s each on 4 vCPUs (Intel Xeon), summing to 36 s.", "VASP, vdW-DF-cx relaxation, 4 runs (14 atoms, 5×5×5 k-mesh, spin-polarised): from 3.9 min (3 steps) to 22 min (7 steps) on 16 vCPUs (Intel Xeon), summing to 39 min.", "VASP, vdW-DF-cx single point with band energies (14 atoms, 7×7×7 k-mesh, bands at 153 k-points, spin-polarised): 21 min on 16 vCPUs (Intel Xeon).", "Together these used 36 vCPU-hours."]}}